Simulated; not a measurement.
{"formula": "Li3Ti3VO8", "space_group": "C2/m", "property": "refractive index and optical absorption", "method": {"name": "r²SCAN+U by independent particles, moved to HSE06's gap, without excitons, local fields, phonons or spin–orbit coupling", "program": "dft", "known_error": "We have no test on magnets, and in our tests on 54 other crystals with direct gaps over 1.2 eV, it missed the refractive index measured below the gap by 3% on average."}, "notes": ["In a magnet one shift for all transitions is crude, and those within an ion's own shell, which colour many such crystals, are missing. Its magnetic order, with its orbitals, has less symmetry than the given structure, and so adds to any difference between polarisations. Domains, or warmth, would average that part out.", "HSE06 can hold up moments and open a false gap in a compound that is really a metal, as many with one d electron or a mixed valence are.", "The onsets share the error of HSE06's gap. In our tests on seven magnetic oxides of Ti or V, HSE06's gap was 0.9 to 2.2 eV wider than the measured one.", "The remaining notes are on the crystal's structure and ground state.", "In our tests on oxides, the gap in r²SCAN with a U missed measured ones by 0.5 eV on average, and was about as often too wide as too narrow.", "r²SCAN+U can choose the wrong magnetic order, or give one to a crystal that really has none."], "caution": "The crystal's structure or ground state is in some doubt; see the notes after the results.", "structure": {"cell": {"a": 10.265, "b": 5.924, "c": 5.983, "beta": 125.33}, "sites": [["Li", "2a", 0, 0, 0], ["Li", "4e", 0.25, 0.25, 0], ["Ti", "2c", 0, 0, 0.5], ["Ti", "4f", 0.25, 0.25, 0.5], ["V", "2d", 0, 0.5, 0.5], ["O", "4i", 0.2343, 0, 0.7219], ["O", "4i", 0.25, 0, 0.2662], ["O", "8j", 0.0128, 0.234, 0.2825]], "relaxed_in": "r²SCAN+U (U = 1.4 eV on Ti and 1 eV on V)", "starting_structure": "a calculated one from the Materials Project"}, "values": {"refractive_index_at_long_wavelengths": 2.48, "electronic_permittivity": 6.31, "refractive_index_at_589_nm": 2.0, "refractive_index_at_589_nm_by_polarisation": {"at 17° from b": 1.75, "nearly perpendicular to the ab plane": 1.99, "at 17° from a": 2.27}, "birefringence_at_long_wavelengths": 0.902, "birefringence_at_589_nm": 0.521, "abbe_number": null, "onset_of_direct_absorption_at_1_per_μm_eV": 1.35, "onset_above_band_gap_eV": 0.12, "onset_of_direct_absorption_at_10_per_μm_eV": 1.63, "direct_absorption_at_589_nm_per_μm": 27, "efficiency_of_an_ideal_solar_cell_0.5_μm_thick_by_direct_absorption_percent": 29.6}, "ground_state": {"method": "r²SCAN+U", "program": "dft", "energy_above_hull_meV_per_atom": 48, "magnetic_order": "antiferromagnetic"}, "notes_on_the_results": {"notes": ["Every transition is moved up by 0.61 eV, which makes the least direct gap 1.30 eV, as in HSE06. The band gap in HSE06 is 1.23 eV, and without phonons nothing is absorbed between the two.", "The transition across r²SCAN+U's least direct gap is weak: its Kane energy 2|p|²/m is 0.05 eV, as a mean over polarisations. No transition at that point up to 3.0 eV higher has a mean Kane energy of 1 eV.", "Some polarisation reaches 1 per μm at 1.30 eV, and at 1.62 eV all of them do, a spread of 0.32 eV. The first polarisation lies at 42° from b and the last perpendicular to the ab plane, 89° apart.", "Up to 8 eV, the mean ε₂, smoothed by 0.1 eV, has peaks of 8.6 at 1.9 eV and 3.7 at 5.5 eV.", "Light of 589 nm lies above the direct gap, so the index there is the real part of a complex one, which we haven't tested and which can change fast with the wavelength. The mean index doesn't rise from 656 nm to 486, where it is 2.94 and 1.63, so it has no Abbe number.", "The mean indices, the absorption, its onsets and the efficiency are from n and k averaged over the three principal polarisations, whose permittivities are the eigenvalues of the complex tensor. The electronic permittivity is the mean of those eigenvalues in the static limit, and so needn't be the mean index squared. At 589 nm the three polarisations have indices of 1.78, 1.99 and 2.23, and coefficients 4πk/λ of 56, 2.1 and 23 per μm. The principal polarisations aren't all linear here, so their indices differ from those of linear ones, which give the birefringence. The onsets that are given for single polarisations are for linear ones, which needn't be these. Where the polarisations differ much, a real film or powder can be far from their mean, depending on its grains' size and orientation. Strong transitions at lower photon energies push at least one polarisation's ε₁ near or below zero there. Local fields and those transitions' lifetimes would move and weaken that resonance, so the values at this wavelength are only rough.", "Sunlight (AM1.5G) offers 38.5 mA/cm² above the band gap of 1.23 eV, of which a film 500 nm thick on a mirror, with no reflection at its front, absorbs 34.4 by direct transitions. With only the radiative loss of a perfect absorber with that gap, a film's efficiency would be 29.6%.", "The remaining notes are on the crystal's structure and ground state.", "The lowest calculated mixture of competing phases rests on the fitted energy of V, with which that metal's compounds are usually off by 0.1 eV for each of its atoms, and seldom by over 0.3. Alloys and other metal-rich compounds of V are left out in r²SCAN+U, and one of them might lower the mixture.", "In its magnetic order, a distortion strains the crystal by up to 0.2% and shifts atoms by up to 0.07 Å, which is averaged out in the structure that is given."]}, "run_times": {"this_property": ["HSE06 single point with band energies (30 atoms, 24 k-points, bands at 6 k-points, spin-polarised): 2.2 min on 16 vCPUs (Intel Xeon).", "r²SCAN+U single point with independent-particle optics (30 atoms, 140 k-points, 70-point k-mesh for the optics, 219 bands, k·p interpolation between the k-points, spin-polarised): 8.2 min on 16 vCPUs (Intel Xeon).", "r²SCAN+U single point with independent-particle optics (30 atoms, 140 k-points, 1 k-point for the optics, 77 empty bands, spin-polarised): 4.7 min on 16 vCPUs (Intel Xeon).", "Together these used 4.0 vCPU-hours."]}}